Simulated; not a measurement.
{"title": "The residual resistivity of Ir (fcc) with C between the sites, 2.9 for each 100 of all its sites", "composition, at.%": {"Ir": 97.2, "C": 2.8}, "the perfect crystal": "Ir (fcc), Fm-3m (225)", "series": ["The residual resistivity of Ir (fcc) with C between the sites", "The residual resistivity of Ir (fcc) with defects, about 3 for each 100 of all the crystal's sites", "The residual resistivity of conductors with C between the sites, about 3 for each 100 of all the crystal's sites"], "method": "The Kubo–Greenwood formula, summed by our own script on the levels and velocities of plane-wave PAW DFT in VASP 6.6.1, in r²SCAN, PBEsol and LDA, all on structures that PBEsol relaxed at 520 eV on 2×2×2 k-points. Each method has one self-consistent run on each cell, on 8 other inequivalent k-points, at 400 eV, with a Gaussian smearing of 0.1 eV and the PBE PAW datasets C and Ir. The runs have no spin, and no moments were tried. A periodic cell conducts perfectly by itself, so each one's conductivity, as a mean over directions, was summed with an added scattering rate η of 0.1 to 0.5 eV (a Lorentzian's half width), and fitted to 1/(ρ + aη) + cη. The result is the cells' mean ρ, and the extrapolation is our own. The atoms are at rest, so it leaves out phonons, as well as grain boundaries, surfaces, spin–orbit coupling and localisation beyond the cell.", "structures found by": "Three supercells of different shapes each had 208 Ir sites. In each, 6 C atoms were put at random, but at least 2.45 Å apart, on images of one place. That place is the lowest that the learned potential PET-MAD found for a lone one, by relaxing it from 3 holes and points between neighbours. Each cell was shaken and relaxed on PET-MAD, and PBEsol then relaxed its atoms and its cell. The disorder is frozen in, and wasn't annealed. We didn't calculate whether the crystal would hold so much, or would hold it in this form, so a real film may instead have other defects, clusters or a second phase.", "our tests": "We compared about 680 of our results with about 3 defects for each 100 sites, in PBEsol, with the dilute limit by another method and program, which they needn't match exactly. In hosts with ample carriers, about 530 defects with no spin gave a median of 0.99 times that limit, with four fifths between 0.78 and 1.22 times, and all between 0.3 and 2.5. Another 70 weak scatterers, whose limit is under 5 µΩ·cm, gave 0.8 to 2.3 times, and 34 that were run with spin 0.2 to 1.9. In semimetals and other hosts with few carriers, 46 gave 0.1 to 3.3 times. That leaves out the cases that we call unresolved and ten whose guests lay in another place, and no larger amount was compared. The functionals share these errors, so their spread is no bound on them.", "lab check": "This method narrowly passed its lab check on crystals. r²SCAN (or PBEsol, for three with moments) was off by a factor of 1.32 on average, where our limit for passing is 1.35, against the measured residual resistivities of 21 crystals with 2 to 26% of vacancies or solutes. It gave 0.6 to 1.3 times the measured value, but 3.5 times for one nitride whose perfect crystal is unstable. It put in the right order all ten pairs that differ only in amount, and whose measured values differ by over 20%. None had interstitials or exchanged atoms, and none was of NiAl, TiN, Ru, Mo, Rh or Ir.", "doubts": ["Spin–orbit coupling, which these values lack, raised the resistivity of a lone defect of their sort by 20% in our other runs."], "results": {"r²SCAN": {"the residual resistivity, in µΩ·cm": 6.2, "the same from each cell alone, µΩ·cm": [6.3, 6.0, 6.3], "the same from η of 0.2 to 0.6 eV, µΩ·cm": 6.8, "the same for the perfect crystal, which should give zero, µΩ·cm": 0.1, "states at the Fermi level, per eV and atom": 0.86, "the perfect crystal's states there": 0.81}, "PBEsol": {"the residual resistivity, in µΩ·cm": 6.3, "the same from each cell alone, µΩ·cm": [6.3, 6.1, 6.5], "the same from η of 0.2 to 0.6 eV, µΩ·cm": 6.9, "the same for the perfect crystal, which should give zero, µΩ·cm": 0.1, "states at the Fermi level, per eV and atom": 0.91, "the perfect crystal's states there": 0.84}, "LDA": {"the residual resistivity, in µΩ·cm": 6.2, "the same from each cell alone, µΩ·cm": [6.3, 6.0, 6.4], "the same from η of 0.2 to 0.6 eV, µΩ·cm": 6.8, "the same for the perfect crystal, which should give zero, µΩ·cm": 0.1, "states at the Fermi level, per eV and atom": 0.9, "the perfect crystal's states there": 0.84}}, "the methods' range, as % of their mean": 2, "the resistivity over the number of defects for each 100 of all the sites, µΩ·cm": {"r²SCAN": 2.1, "PBEsol": 2.2, "LDA": 2.1}, "each element's rough share of the states at the Fermi level within the atoms' spheres, in r²SCAN, %": {"Ir": 100, "C": 0}, "the relaxed cells, in PBEsol": {"density, g/cm³": 22.3, "the perfect crystal's density, g/cm³": 22.6, "swelling over the perfect crystal with as many sites, % by volume (unsure by 0.5 points or more)": 1.7, "a guest's mean number of host atoms within 1.25 times its distance from the second nearest": {"Ir": 6.0}, "the largest principal strain of any cell against the perfect crystal, at equal volumes, % (unsure by up to 2 points)": 0.1, "rms move of the atoms from their sites, Å": 0.05, "shortest and typical distance from an atom of the first element to the nearest of the second, Å": {"C–C": [2.84, 4.65], "C–Ir": [1.97, 2.03], "Ir–Ir": [2.6, 2.66]}}, "the first cell": {"vectors, Å": [[3.856, -9.634, 9.633], [3.855, -7.716, -11.568], [13.497, 5.784, 0.004]], "atoms, Å": [["C", 13.49, 0.0, -3.84], ["C", 17.36, -3.87, -3.87], ["C", 7.72, -11.56, -5.78], ["C", 11.57, -3.86, -9.64], ["C", 5.78, -7.71, 7.71], ["C", 5.79, -9.63, 1.92], ["Ir", 17.35, -3.87, -9.64], ["Ir", 17.34, -5.8, -7.73], ["Ir", 17.33, -7.74, -5.8], ["Ir", 15.42, -11.56, -3.87], ["Ir", 17.34, -9.65, -3.87], ["Ir", 19.25, -7.74, -3.83], ["Ir", 15.42, -13.5, -2.04], ["Ir", 17.36, -11.55, -1.96], ["Ir", 19.27, -9.65, -1.91], ["Ir", 11.57, -5.9, -9.65], ["Ir", 13.6, -3.86, -9.65], ["Ir", 15.43, -1.93, -9.64], ["Ir", 9.67, -9.62, -7.73], ["Ir", 11.57, -7.72, -7.7], ["Ir", 13.51, -5.81, -7.69], ["Ir", 15.42, -3.86, -7.72], ["Ir", 9.76, -11.55, -5.8], ["Ir", 11.58, -9.62, -5.79], ["Ir", 13.49, -7.72, -5.78], ["Ir", 15.4, -5.81, -5.81], ["Ir", 17.35, -3.86, -5.91], ["Ir", 9.67, -13.4, -3.83], ["Ir", 11.59, -11.55, -3.86], ["Ir", 13.5, -9.63, -3.86], ["Ir", 15.4, -7.73, -3.86], ["Ir", 17.33, -5.91, -3.86], ["Ir", 9.64, -15.42, -1.82], ["Ir", 11.59, -13.47, -1.92], ["Ir", 13.48, -11.54, -1.96], ["Ir", 15.42, -9.64, -1.94], ["Ir", 17.34, -7.73, -1.92], ["Ir", 15.42, -11.46, 0.0], ["Ir", 17.36, -9.64, -0.01], ["Ir", 19.27, -7.73, 0.0], ["Ir", 5.78, -7.72, -9.64], ["Ir", 7.72, -5.79, -9.63], ["Ir", 9.53, -3.86, -9.63], ["Ir", 5.78, -9.62, -7.75], ["Ir", 7.72, -7.71, -7.73], ["Ir", 9.62, -5.81, -7.69], ["Ir", 11.56, -3.87, -7.6], ["Ir", 13.51, -1.92, -7.7], ["Ir", 15.44, 0.0, -7.72], ["Ir", 5.69, -11.6, -5.81], ["Ir", 7.73, -9.52, -5.79], ["Ir", 9.66, -7.7, -5.78], ["Ir", 11.57, -5.8, -5.78], ["Ir", 13.5, -3.87, -5.79], ["Ir", 15.43, -1.93, -5.82], ["Ir", 7.72, -11.56, -3.74], ["Ir", 9.67, -9.61, -3.83], ["Ir", 11.58, -7.7, -3.85], ["Ir", 13.49, -5.8, -3.85], ["Ir", 15.33, -3.88, -3.85], ["Ir", 7.69, -13.49, -1.9], ["Ir", 9.66, -11.55, -1.91], ["Ir", 11.57, -9.63, -1.92], ["Ir", 13.49, -7.72, -1.93], ["Ir", 15.39, -5.82, -1.91], ["Ir", 17.34, -3.86, -1.83], ["Ir", 7.7, -15.43, 0.0], ["Ir", 9.64, -13.48, 0.01], ["Ir", 11.57, -11.55, 0.01], ["Ir", 13.49, -9.63, 0.0], ["Ir", 15.41, -7.72, 0.0], ["Ir", 17.32, -5.82, -0.02], ["Ir", 13.47, -11.54, 1.95], ["Ir", 15.41, -9.63, 1.93], ["Ir", 17.34, -7.7, 1.92], ["Ir", 3.86, -7.7, -7.72], ["Ir", 5.78, -5.77, -7.71], ["Ir", 7.71, -3.85, -7.7], ["Ir", 5.81, -7.68, -5.81], ["Ir", 7.72, -5.78, -5.78], ["Ir", 9.62, -3.86, -5.77], ["Ir", 11.53, -1.94, -5.79], ["Ir", 13.49, 0.0, -5.88], ["Ir", 5.89, -9.61, -3.84], ["Ir", 7.73, -7.68, -3.85], ["Ir", 9.65, -5.78, -3.85], ["Ir", 11.55, -3.87, -3.85], ["Ir", 13.48, -2.03, -3.85], ["Ir", 15.53, 0.02, -3.85], ["Ir", 5.79, -11.6, -1.91], ["Ir", 7.74, -9.61, -1.92], ["Ir", 9.65, -7.7, -1.92], ["Ir", 11.57, -5.79, -1.92], ["Ir", 13.48, -3.87, -1.91], ["Ir", 15.42, -1.93, -1.89], ["Ir", 7.75, -11.58, -0.02], ["Ir", 9.66, -9.63, -0.01], ["Ir", 11.57, -7.7, 0.0], ["Ir", 13.48, -5.79, 0.0], ["Ir", 15.4, -3.87, 0.0], ["Ir", 7.72, -13.49, 1.92], ["Ir", 9.65, -11.57, 1.93], ["Ir", 11.57, -9.63, 1.93], ["Ir", 13.49, -7.71, 1.92], ["Ir", 15.4, -5.79, 1.93], ["Ir", 17.24, -3.86, 1.93], ["Ir", 13.48, -9.63, 3.85], ["Ir", 15.39, -7.69, 3.83], ["Ir", 17.32, -5.8, 3.86], ["Ir", 3.87, -5.78, -5.8], ["Ir", 5.8, -3.85, -5.79], ["Ir", 7.71, -1.93, -5.78], ["Ir", 3.88, -7.61, -3.86], ["Ir", 5.8, -5.77, -3.86], ["Ir", 7.72, -3.85, -3.86], ["Ir", 9.63, -1.94, -3.85], ["Ir", 11.45, 0.0, -3.85], ["Ir", 13.49, 2.03, -3.84], ["Ir", 5.82, -7.67, -1.91], ["Ir", 7.73, -5.76, -1.93], ["Ir", 9.64, -3.86, -1.93], ["Ir", 11.54, -1.95, -1.9], ["Ir", 13.49, 0.0, -1.81], ["Ir", 5.8, -9.63, -0.1], ["Ir", 7.75, -7.67, -0.02], ["Ir", 9.65, -5.77, 0.0], ["Ir", 11.56, -3.86, 0.0], ["Ir", 13.48, -1.94, 0.01], ["Ir", 15.43, 0.0, 0.01], ["Ir", 5.79, -11.67, 1.91], ["Ir", 7.83, -9.63, 1.92], ["Ir", 9.65, -7.69, 1.93], ["Ir", 11.57, -5.78, 1.93], ["Ir", 13.49, -3.86, 1.93], ["Ir", 15.41, -1.93, 1.93], ["Ir", 7.75, -11.58, 3.87], ["Ir", 9.66, -9.63, 3.86], ["Ir", 11.57, -7.7, 3.85], ["Ir", 13.48, -5.78, 3.85], ["Ir", 15.4, -3.86, 3.85], ["Ir", 13.49, -7.7, 5.78], ["Ir", 15.4, -5.78, 5.78], ["Ir", 17.32, -3.88, 5.77], ["Ir", 5.8, -13.47, 3.84], ["Ir", 3.87, -3.85, -3.85], ["Ir", 5.8, -1.93, -3.86], ["Ir", 7.72, 0.0, -3.86], ["Ir", 3.87, -5.77, -1.92], ["Ir", 5.79, -3.85, -1.93], ["Ir", 7.71, -1.93, -1.93], ["Ir", 9.63, -0.01, -1.92], ["Ir", 11.55, 1.95, -1.91], ["Ir", 13.48, 3.85, -1.9], ["Ir", 3.84, -7.67, -0.02], ["Ir", 5.79, -5.76, -0.02], ["Ir", 7.72, -3.84, -0.01], ["Ir", 9.64, -1.94, 0.0], ["Ir", 11.56, -0.01, 0.01], ["Ir", 13.5, 1.93, 0.01], ["Ir", 5.79, -7.59, 1.91], ["Ir", 7.73, -5.76, 1.92], ["Ir", 9.64, -3.85, 1.93], ["Ir", 11.56, -1.93, 1.93], ["Ir", 13.49, 0.0, 1.92], ["Ir", 5.79, -9.65, 3.95], ["Ir", 7.76, -7.68, 3.86], ["Ir", 9.66, -5.77, 3.84], ["Ir", 11.56, -3.85, 3.85], ["Ir", 13.48, -1.94, 3.85], ["Ir", 15.39, -0.03, 3.82], ["Ir", 5.8, -11.58, 5.77], ["Ir", 7.75, -9.66, 5.76], ["Ir", 9.66, -7.7, 5.77], ["Ir", 11.57, -5.78, 5.77], ["Ir", 13.48, -3.86, 5.77], ["Ir", 15.39, -1.95, 5.77], ["Ir", 11.57, -7.72, 7.7], ["Ir", 13.49, -5.77, 7.7], ["Ir", 15.41, -3.87, 7.7], ["Ir", 1.95, -3.83, -1.9], ["Ir", 3.88, -1.93, -1.93], ["Ir", 5.8, -0.01, -1.94], ["Ir", 3.86, -3.85, 0.0], ["Ir", 5.8, -1.93, -0.01], ["Ir", 7.72, -0.01, -0.01], ["Ir", 9.65, 1.9, -0.02], ["Ir", 11.57, 3.85, 0.0], ["Ir", 3.84, -5.78, 1.91], ["Ir", 5.8, -3.84, 1.91], ["Ir", 7.72, -1.92, 1.92], ["Ir", 9.65, -0.01, 1.93], ["Ir", 11.57, 1.92, 1.93], ["Ir", 3.82, -7.7, 3.85], ["Ir", 5.81, -5.78, 3.83], ["Ir", 7.73, -3.84, 3.84], ["Ir", 9.65, -1.92, 3.85], ["Ir", 11.56, -0.01, 3.84], ["Ir", 5.79, -7.7, 5.68], ["Ir", 7.75, -5.75, 5.75], ["Ir", 9.65, -3.84, 5.77], ["Ir", 11.56, -1.93, 5.77], ["Ir", 5.79, -9.75, 7.71], ["Ir", 7.82, -7.71, 7.7], ["Ir", 9.64, -5.77, 7.69], ["Ir", 1.93, -1.93, 0.02], ["Ir", 3.88, -0.02, 0.02], ["Ir", 5.77, 1.9, -0.01], ["Ir", 1.92, -3.86, 1.92], ["Ir", 3.86, -1.92, 1.92], ["Ir", 5.78, 0.0, 1.92], ["Ir", 3.86, -3.85, 3.74], ["Ir", 3.82, -5.87, 5.76], ["Ir", 3.74, -7.73, 7.72], ["Ir", 17.33, -1.96, -11.54]]}, "run_times": ["relaxations with the learned potential PET-MAD, and not DFT, 5 runs (59 to 214 atoms): 27 to 44 s each on 4 vCPUs (AMD EPYC).", "PBEsol relaxation, in VASP, 4 runs (208 to 214 atoms): 2,159 to 5,394 s each on 32 vCPUs (AMD EPYC, Intel Xeon).", "r²SCAN single point with optical matrix elements, in VASP, 6 runs (208 to 214 atoms): 3,847 to 5,981 s each on 32 vCPUs (AMD EPYC, Intel Xeon).", "PBEsol single point with optical matrix elements, in VASP, 6 runs (208 to 214 atoms): 2,585 to 6,491 s each on 32 vCPUs (AMD EPYC, Intel Xeon).", "LDA single point with optical matrix elements, in VASP, 6 runs (208 to 214 atoms): 3,058 to 6,050 s each on 32 vCPUs (AMD EPYC, Intel Xeon)."]}